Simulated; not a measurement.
{"formula": "Mg2Rh2Zn", "space_group": "P4/mbm", "property": "optical response and colour of a metal", "method": {"name": "r²SCAN", "program": "dft", "known_error": "In our tests on 21 metals, its reflectance near 633 nm missed the measured one by 4 percentage points in the median, but by 19 to 28 in copper, TiN and AuAl₂, and in an earlier test by 38 in VN."}, "notes": ["The spectrum is that of independent particles, without local fields or spin–orbit coupling. The free electrons' damping isn't calculated, but taken as 0.1 eV. The transitions between bands are smeared by 0.1 eV, and their lifetimes, which would smooth peaks and dips, are left out.", "A reflectance is a flat surface's at normal incidence, and the colour is that of its mirror reflection in daylight. They and ε are means over polarisations. The film is free-standing and has that mean ε, and the sunlight is AM1.5G. The sphere is far smaller than the wavelength, and a value for a range is a mean over photon energy.", "The lowest plasmon is taken as the first energy at which ε₁ rises through zero with an ε₂ under 2, or under 5 if that zero is sharp. The strongest peak of energy loss can lie far higher. Over 8 eV ε₁ often grazes zero, so the plasmon can be many eV wide, and another zero could have counted. Its energy hasn't been tested against measurement."], "structure": {"cell": {"a": 6.486, "c": 3.812}, "sites": [["Mg", "4g", 0.1623, 0.6623, 0], ["Rh", "4h", 0.3577, 0.8577, 0.5], ["Zn", "2b", 0, 0, 0.5]], "relaxed_in": "r²SCAN", "starting_structure": "a calculated one from the Open Quantum Materials Database"}, "values": {"unscreened_plasma_energy_of_free_electrons_eV": 2.96, "least_unscreened_plasma_energy_over_polarisations_eV": 2.18, "polarisation_of_plasmon_and_onset": "along c", "lowest_plasmon_eV": 13.55, "interband_onset_eV": null, "reflectance_percent": {"450 nm": 48, "550 nm": 55, "633 nm": 58, "650 nm": 59}, "permittivity_at_633_nm": {"ε1": -1.8, "ε2": 16}, "interband_ε2": {"0.5 eV": 40, "0.75 eV": 16, "1 eV": 21, "1.25 eV": 27, "1.5 eV": 34, "2 eV": 16, "3 eV": 11, "5 eV": 7.4}, "plasmonic_quality_−ε1/ε2_at_633_nm": 0.11, "colour_CIELAB": {"L*": 79, "a*": 2, "b*": 7, "C*": 7}, "sunlight_absorbed_by_an_opaque_piece_percent": 43, "daylight_through_a_10_nm_film_percent": 31, "width_of_hyperbolic_range_eV": 0.0, "absorption_of_a_small_sphere_in_water_um2_per_um3": {"400 to 700 nm": 22, "700 to 1350 nm": 3.9}, "mean_interband_ε2_from_800_to_2500_nm": 25}, "ground_state": {"method": "r²SCAN", "program": "dft", "energy_above_hull_meV_per_atom": 27, "magnetic_order": "none"}, "notes_on_the_results": {"notes": ["The free electrons' plasma energy is 2.96 eV (2.2 across c and 4.1 along c). The plasmon is given for light polarised along c, where the crystal conducts best. That polarisation's ε₁ first rises through zero at 3.12 eV, but with an ε₂ of 3.9 that is too damped to count as a plasmon. With such a loss a zero counts only if its width is under a fifth of its energy, and this one's width is 0.86 eV. The lowest zero that is sharp, or has little loss, is the plasmon at 13.55 eV.", "Up to 8 eV, the mean ε₂ of the transitions between bands has a local peak of 35 at 1.4 eV. For light polarised along c, the ε₂ of the transitions between bands is already over 1 at 0.3 eV, the lowest energy that is looked at, so no onset is given. A clear window, in which it stays under 1 just above the plasmon, is looked for only where the plasmon lies under 5 eV.", "At 633 nm, by axis, ε is 4.0 + 19i across c and −13 + 9.5i along c. Depending on the polarisation, it reflects 50% across c and 75% along c, a contrast of 25 points.", "Between 0.5 and 5 eV, a small sphere of it in water absorbs with its most prominent peak at 2.88 eV, where its cross-section for each volume is 33 μm² per μm³ and ε is −1.8 + 4.4i for the polarisation that absorbs most. By 5 eV that cross-section has risen further, to 71. The sphere's plasmon needs ε₁ near −3.5 and a small ε₂.", "From 1.72 eV to 3.11 eV, ε₁ is negative for one polarisation and positive for another, and that is the widest of several such stretches. But to count as hyperbolic it has to be larger in size than ε₂ in both, and no such range is 0.05 eV wide. Within that stretch it comes nearest at 2.40 eV, where ε is 3.5 + 17i across c and −5.1 + 5.6i along c."]}, "run_times": {"this_property": ["r²SCAN single point with independent-particle optics (10 atoms, 384 k-points, 96-point k-mesh for the optics, 137 bands, k·p interpolation between the k-points): 1.9 min on 4 vCPUs (AMD EPYC)."]}}